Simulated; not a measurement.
{"formula": "Sc2PtSi3", "space_group": "Fmmm", "property": "Bader charges", "method": {"name": "r²SCAN, with Bader's analysis of the density", "program": "our DFT code", "known_error": "In our tests on over 100 crystals, our DFT code's and VASP's mean charges of an element differed by 0.01 e in the median, and by about 0.3 e at most, in perchlorates, where our DFT code's match a calculation with all the electrons."}, "notes": ["Sites are numbered by element in the order of the structure's list, and are given only where an element's atoms differ by 0.05 e or more.", "A Bader charge is not an oxidation state: in a salt it's usually smaller, and in an alloy it also counts how the atoms share the space.", "Our own script averages the atoms' charges, and gives any maximum of the density on a bond between two like atoms of a non-metal or metalloid to those atoms.", "Electrons between the atoms, as in an electride, count as an atom's unless the density has a maximum there.", "The values leave out spin–orbit coupling."], "structure": {"cell": {"a": 7.606, "b": 7.941, "c": 13.798}, "sites": [["Sc", "8f", 0.25, 0.25, 0.25], ["Sc", "8g", 0.2455, 0, 0], ["Pt", "8i", 0, 0, 0.3321], ["Si", "8i", 0, 0, 0.1648], ["Si", "16m", 0, 0.2498, 0.0827]], "relaxed_in": "r²SCAN", "starting_structure": "a calculated one from the Alexandria database"}, "values": {"mean_charges_e": {"Sc": 1.63, "Pt": -2.48, "Si": -0.26}, "charges_of_unlike_sites_e": {"Sc1": 1.67, "Sc2": 1.59}, "mean_basin_volumes_Å3": {"Sc": 11.3, "Pt": 27.9, "Si": 17.9}}, "ground_state": {"method": "r²SCAN", "program": "our DFT code", "energy_above_hull_meV_per_atom": 21, "magnetic_order": "none"}, "run_times": {"this_property": ["Our DFT code, r²SCAN single point with Bader charges (12 atoms, 512 k-points): 14 s on 16 vCPUs (AMD EPYC)."]}}